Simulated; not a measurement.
{"formula": "CaLa4Te5", "space_group": "I4/mmm", "property": "phonon-limited electrical resistivity", "method": {"name": "Harmonic phonons and their coupling to the electrons by linear response in r²SCAN, without spin–orbit coupling, and then the Boltzmann equation, whose result our own script scales to the converged plasma energy", "program": "dft", "known_error": "In our tests it gave 0.35 to 1.6 times the measured resistivities of 37 compounds, and typically 0.85 times."}, "notes": ["The mesh of phonons stands for a supercell 14 Å wide. The electrons' smearing of 0.4 eV, with which the phonons were calculated, can hide a weak charge-density wave. For the sums over the Fermi surface, the phonons and their coupling were interpolated onto a much denser mesh.", "The resistivity that is given without an axis is the inverse of the conductivity's mean over directions, the mean free path is a mean too, and the plasma energy a root mean square.", "Spin fluctuations are left out, and if they are strong here they would add to the resistivity.", "In our tests on 20 superconductors, λ in r²SCAN was typically 1.5 times the value inferred from experiment."], "caution": "Some of these results are doubtful; see the notes after them.", "structure": {"cell": {"a": 4.549, "c": 32.275}, "sites": [["Ca", "2a", 0, 0, 0], ["La", "4e", 0, 0, 0.1985], ["La", "4e", 0, 0, 0.3986], ["Te", "2b", 0, 0, 0.5], ["Te", "4e", 0, 0, 0.0972], ["Te", "4e", 0, 0, 0.2989]], "relaxed_in": "r²SCAN+rVV10", "starting_structure": "a calculated one from the Alexandria database"}, "values": {"resistivity_300K_microohm_cm": 40, "resistivity_by_axis_300K_microohm_cm": {"a": 33, "c": 72}, "resistivity_rise_300K_percent_per_K": 0.34, "resistivity_77K_microohm_cm": 8.7, "resistivity_of_8nm_wire_along_best_of_three_axes_300K_microohm_cm": 49, "current_weighted_mean_free_path_300K_nm": 5.0, "drude_lifetime_300K_fs": 8.1, "electronic_thermal_conductivity_by_wiedemann_franz_300K_W_per_m_K": 18, "plasma_energy_eV": 3.9, "plasma_energy_by_axis_eV": {"a": 4.3, "c": 2.7}, "root_mean_square_fermi_speed_1e6_m_per_s": 0.57, "states_of_both_spins_at_fermi_level_per_eV_per_atom": 0.61, "electron_phonon_coupling_lambda": 0.43, "transport_electron_phonon_coupling": 0.52, "phonon_energy_below_which_half_of_the_transport_coupling_lies_meV": 8.8, "phonon_energy_below_which_half_of_the_resistivity_at_77K_lies_meV": 8.4}, "ground_state": {"method": "r²SCAN+rVV10", "program": "dft", "energy_above_hull_meV_per_atom": 14, "magnetic_order": "none"}, "notes_on_the_results": {"notes": ["The values aren't for the structure given, but for the one to which it relaxes again in r²SCAN without dispersion forces, where its volume is 1.5% larger.", "In μΩ cm, the resistivity is 1207 times the transport coupling, λ_tr, over the square of the plasma energy in eV, times 0.99 for how fully 300 K excites the phonons, and times 0.97 for the rest: the current favours the states that scatter least, and the bands change within kT of the Fermi level. The rise with temperature and the value at 77 K are by Ziman's formula, which at 77 K lay 10 to 80% above the full Boltzmann equation in our tests.", "The wire is a square one along a, the best of three directions at right angles, whose walls scatter every electron diffusely. Wires in other directions may differ: in our two tests on cubic metals, they gave up to 7% more in NiAl, and about twice as much in ReO₃.", "The mean free path isn't scaled to the converged plasma energy, and its convergence with the mesh for the Fermi surface wasn't checked. With an eighth of the points on the mesh for the Fermi surface, the resistivity comes out 3% lower, and changes by up to 3% along single directions, and the wire's differs by 2%. The full mesh's density of states is within 3% of the converged one. The phonons' own mesh wasn't refined. The phonons were calculated directly at none of the wavevectors that would double the primitive cell, so an instability there could be missed."]}, "run_times": {"this_property": ["r²SCAN single point, 2 runs (10 atoms): 6 s (25 k-points) and 35 s (256 k-points) on 4 vCPUs.", "r²SCAN relaxation (10 atoms, 128 k-points, 5 steps): 20 s on 16 vCPUs (Intel Xeon).", "r²SCAN DFPT electron–phonon coupling with its ground state, Boltzmann resistivity and Eliashberg equations (10 atoms, 72 k-points, 9-point q-mesh, 1,944-point fine k- and q-mesh): 24 min on 60 vCPUs (Intel Xeon).", "Together these used 24 vCPU-hours."]}}